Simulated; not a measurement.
{"formula": "Ca2BiF", "space_group": "P2_1/c", "property": "core-level shift in X-ray photoemission", "of": {"line": "F 1s", "reference": "LiF, in space group 225"}, "method": {"name": "r²SCAN without spin–orbit coupling, with a core electron taken out of one atom in a supercell of 32 atoms, and the valence electrons relaxed (ΔSCF). Our own script subtracts the reference crystal's result", "program": "VASP 6.6.1, with our DFT code and pydefect 0.10.1 for a charged supercell's images", "known_error": "We have set no line of F against a measurement. Counted from the valence band's top, O's line in four ionic oxides came out 1.1 to 1.4 eV too high in our tests, and any such error in the reference's line makes this shift too low, unless this crystal shares it."}, "notes": ["The hole leaves the supercell charged. The screening part includes a correction of +0.28 eV for its periodic images, with the electrons' permittivity of 7.2 to 8.1 that our DFT code gives in r²SCAN.", "Counted from the valence band's top, as the known error's measurements of such crystals are too, a shift tells as much of that top as of the atom's charge. Counted from the Fermi level, as most spectra are, the line would lie higher by up to that top's real distance from the conduction band. The top is r²SCAN's, whose error differs between kinds of state, so a small shift between two crystals with unlike tops may be the functional's.", "If the valence band's top is mainly of the p states of Bi, spin–orbit coupling would raise it, and the shift with it, by tenths of an eV.", "The reference is counted from its valence band's top, so the shift is higher than it would be from its Fermi level, by up to its gap. The reference's hole is corrected for its periodic images, and that is subtracted with it.", "A positive shift is a higher binding energy than the reference's. The initial-state part is from the level's depth in the ground state, and the screening part is positive where the hole is screened less well than in the reference. Satellites, vibrations and surfaces are left out.", "The level's depth is from the crystal's own cell, and the screening part from two runs of the supercell with the same settings, with the hole and without. There the hole's atom is a species of its own, and the others may have softer PAW files.", "The reference was calculated at its measured structure.", "The remaining notes are on the crystal's structure and ground state.", "Without spin–orbit coupling, the gap in r²SCAN+rVV10 of a compound of Pb, Bi or Po can be far wider than the real one, as it is in PbTe and Bi₂Te₃.", "With spin–orbit coupling a gap in r²SCAN+rVV10 is usually too narrow, so it needn't be nearer the real one than the gap without."], "structure": {"cell": {"a": 9.001, "b": 6.67, "c": 7.064, "beta": 101.91}, "sites": [["Ca", "4e", 0.0428, 0.2398, 0.3807], ["Ca", "4e", 0.3574, 0.5064, 0.2185], ["Bi", "4e", 0.2821, 0.5113, 0.688], ["F", "4e", 0.0993, 0.0449, 0.6561]], "relaxed_in": "r²SCAN+rVV10", "starting_structure": "a calculated one from the Alexandria database"}, "values": {"binding_energy_shift_eV": 4.45, "initial_state_part_eV": 6.26, "screening_part_eV": -1.81, "counted_from": "the valence band's top", "reference_counted_from": "the valence band's top"}, "ground_state": {"method": "r²SCAN+rVV10", "program": "our DFT code", "energy_above_hull_meV_per_atom": 18, "magnetic_order": "none"}, "notes_on_the_results": {"notes": ["Only the shift is given, since we have no measured line of the reference to set a scale."]}, "run_times": {"this_property": ["Our DFT code, r²SCAN DFPT permittivity and Born charges with their ground state (16 atoms, 48 k-points, 384-point k-mesh for the density and further k-points of its own for the field's response): 6.7 min on 16 vCPUs (Intel Xeon).", "pydefect, image-charge correction, 2 runs: 2 s each on 4 vCPUs (AMD EPYC).", "Our DFT code, r²SCAN DFPT permittivity and Born charges with their ground state (2 atoms, 8×8×8 k-mesh, further k-points of its own for the field's response): 19 s on 4 vCPUs (Intel Xeon).", "Its runs, timed or not, include those on its reference."]}}